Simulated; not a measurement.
{"formula": "TiCuAl", "space_group": "P-62m", "property": "relaxed structure and formation energy", "method": {"name": "r²SCAN", "program": "dft", "known_error": "On alloys and other crystals with few anions or none in our tests, it missed measured formation enthalpies by 0.05 eV per atom and volumes by 1.5% on average. Its competing phases and elements may have used any of our builds. Put on one zero, their energies agreed within 0.13 meV per atom in nine of ten, but about one magnetic run in fifty ended in another state."}, "notes": ["A learned potential took the relaxation's first steps, and DFT finished it. No distortion of lower symmetry was looked for, except any that an order of spins or orbitals brings, so the crystal may be unstable against one.", "The hull is built from a list of measured and predicted phases of these elements, in the same method. Most of those were relaxed by a learned potential and then loosely by DFT, which in a few left the potential's cell as it was.", "In our tests the cohesive energies of 22 transition metals missed by 0.4 eV per atom on average, and a compound carries its elements' errors in proportion.", "The states at the Fermi level are averaged over about 0.1 eV.", "A label such as Cu1 counts that element's sites, in the structure's order.", "The formation energy is relative to ω-Ti (lower in r²SCAN than its usual form), fcc Cu and fcc Al."], "values": {"formation_energy_eV_per_atom": -0.337, "energy_above_hull_meV_per_atom": 64, "cohesive_energy_eV_per_atom": 4.39, "band_gap_eV": 0.0, "states_at_fermi_level_per_eV_per_atom": 0.69, "unenhanced_sommerfeld_coefficient_mJ_per_K2_per_mol_of_atoms": 1.62, "density_g_per_cm3": 5.31, "volume_Å3_per_atom": 14.44, "magnetic_order": "none", "dimensions_of_bonding": 3, "is_polar": false, "nearest_neighbours_Å": {"Cu–Al": 2.45, "Ti–Cu": 2.65}, "neighbours": {"Ti": "5 Cu (4 at 2.65 and 1 at 2.72 Å), 6 Al (2 at 2.82 and 4 at 2.86 Å) and 2 Ti at 3.04 Å", "Cu1": "6 Al at 2.45 Å and 3 Ti at 2.72 Å", "Cu2": "3 Al at 2.58 Å, 6 Ti at 2.65 Å and 2 Cu at 3.04 Å", "Al": "4 Cu (2 at 2.45 and 2 at 2.58 Å), 6 Ti (2 at 2.82 and 4 at 2.86 Å) and 2 Al at 3.04 Å"}, "lowest_mixture_of_other_formulas": [{"formula": "Cu2TiAl", "space_group": "Fm-3m", "share_of_atoms": 0.667, "formation_energy_eV_per_atom": -0.337, "structure_is_from": "the Materials Project"}, {"formula": "TiAl", "space_group": "P4/mmm", "share_of_atoms": 0.333, "formation_energy_eV_per_atom": -0.444, "structure_is_from": "the Materials Project"}], "energy_above_that_mixture_meV_per_atom": 36}, "structure": {"cell": {"a": 7.025, "c": 3.041}, "sites": [["Ti", "3f", 0.3878, 0, 0], ["Cu", "1a", 0, 0, 0], ["Cu", "2d", "1/3", "2/3", 0.5], ["Al", "3g", 0.7259, 0, 0.5]], "relaxed_in": "r²SCAN", "before_relaxation": {"source": "a calculated one from the Alexandria database", "space_group": "P-62m", "cell": {"a": 7.076, "c": 3.063}, "sites": [["Ti", "3f", 0.386, 0, 0], ["Cu", "1a", 0, 0, 0], ["Cu", "2d", "1/3", "2/3", 0.5], ["Al", "3g", 0.7243, 0, 0.5]]}}, "notes_on_the_results": {"notes": ["The crystal lies 64 meV per atom above another structure of this formula, one from our own calculations in space group Cmcm. That structure has a formation energy of −0.401 eV per atom and 14.4 Å³ per atom, and is listed with 12 atoms in its primitive cell. On its own mesh of k-points, that structure's gap is zero in r²SCAN.", "No lower state came from starting with parallel or opposed spins."]}, "run_times": {"relaxation_and_ground_state": ["The learned potential PET-MAD, first guess at the structure, which DFT may not use (9 atoms): 9 s on 4 vCPUs (AMD EPYC).", "r²SCAN single point, 8 runs (9 atoms): from 14 s (504 k-points, light settings) to 30 s (128 k-points, spin-polarised) on 4 vCPUs (Intel Xeon), summing to 3.1 min.", "r²SCAN single point, 5 runs (spin-polarised, light settings): from 18 s to 41 s (both of those: 18 atoms, 324 k-points) on 16 vCPUs, summing to 2.6 min.", "r²SCAN relaxation (9 atoms, 351 k-points, 5 steps): 28 s on 4 vCPUs (Intel Xeon).", "r²SCAN single point with band energies (9 atoms, 468 k-points, bands at 176 k-points): 13 s on 16 vCPUs (Intel Xeon).", "Together these used 59 vCPU-minutes."]}}